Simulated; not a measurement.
{"formula": "CaRhF6", "space_group": "C2/m", "property": "refractive index and optical absorption", "method": {"name": "r²SCAN by independent particles, moved to HSE06's gap, without excitons, local fields, phonons or spin–orbit coupling", "program": "dft", "known_error": "We have no test on magnets, and in our tests on 54 other crystals with direct gaps over 1.2 eV, it missed the refractive index measured below the gap by 3% on average."}, "notes": ["The onsets share the error of HSE06's gap. In our one test on a magnet of a 4d or 5d metal HSE06's gap was about 2 eV wider than the measured one, and in 44 magnetic insulators of 3d metals it missed by 0.7 eV on average.", "The remaining notes are on the crystal's structure and ground state.", "r²SCAN can choose the wrong magnetic order, or give one to a crystal that really has none."], "caution": "Some of these results are doubtful; see the notes after them.", "structure": {"cell": {"a": 9.733, "b": 5.849, "c": 5.594, "beta": 125.82}, "sites": [["Ca", "2a", 0, 0, 0], ["Rh", "2d", 0, 0.5, 0.5], ["F", "4i", 0.27, 0, 0.3917], ["F", "8j", 0.0613, 0.2708, 0.7856]], "relaxed_in": "r²SCAN", "starting_structure": "a calculated one from the Alexandria database"}, "values": {"refractive_index_at_long_wavelengths": 1.56, "electronic_permittivity": 2.45, "refractive_index_at_589_nm": 1.61, "refractive_index_at_589_nm_by_polarisation": {"at 8° from a": 1.55, "at 30° from b": 1.62, "at 42° from c": 1.64}, "birefringence_at_long_wavelengths": 0.058, "birefringence_at_589_nm": 0.09, "abbe_number": null, "onset_of_direct_absorption_at_1_per_μm_eV": 2.36, "onset_above_band_gap_eV": 0.03, "onset_of_direct_absorption_at_10_per_μm_eV": 3.56, "direct_absorption_at_589_nm_per_μm": 0, "efficiency_of_an_ideal_solar_cell_0.5_μm_thick_by_direct_absorption_percent": 7.4}, "ground_state": {"method": "r²SCAN", "program": "dft", "energy_above_hull_meV_per_atom": 7, "magnetic_order": "antiferromagnetic"}, "notes_on_the_results": {"notes": ["Every transition is moved up by 1.82 eV, which makes the least direct gap 2.33 eV, as in HSE06. That is also its band gap.", "The transition across r²SCAN's least direct gap is forbidden or nearly so: its Kane energy 2|p|²/m is under 0.01 eV. No transition at that point up to 3.0 eV higher has a mean Kane energy of 1 eV.", "Some polarisation reaches 1 per μm at 2.34 eV, and each has done so by 3.53 eV. But they don't all reach it at once until 4.71 eV.", "Up to 9 eV, the mean ε₂, smoothed by 0.1 eV, has peaks of 0.25 at 3.6 eV, 3.3 at 5.5 eV and 2.7 at 8.0 eV.", "The mean index doesn't rise from 656 nm to 486, where it is 1.59 and 1.57, so it has no Abbe number.", "Sunlight (AM1.5G) offers 8.5 mA/cm² above the band gap of 2.33 eV, of which a film 500 nm thick on a mirror, with no reflection at its front, absorbs 4.0. With only the radiative loss of a perfect absorber with that gap, a film's efficiency would be 7.4%. That is as uncertain as the absorption near the edge.", "The shift exceeds the gap that it corrects, so the strength of the absorption near the edge is uncertain. Where that absorption is strong, the index is uncertain too, even at long wavelengths. In a magnet one shift for all transitions is crude, and those within an ion's own shell, which colour many such crystals, are missing.", "The remaining notes are on the crystal's structure and ground state.", "The crystal's relaxation moved far from the starting structure.", "The crystal lies 7 meV per atom above another structure of this formula, one from the Materials Project in space group R-3.", "Without a U, the gap in r²SCAN of a compound with moments on an open d shell can be several times too narrow.", "The ground state leaves out spin–orbit coupling, which is strong on Rh, and can change or remove the moments, and with them the order and any gap."]}, "run_times": {"this_property": ["HSE06 single point with band energies (16 atoms, 24 k-points, bands at 5 k-points, spin-polarised): 43 s on 16 vCPUs (AMD EPYC).", "r²SCAN single point with independent-particle optics (16 atoms, 192 k-points, 143 bands, k·p interpolation between the k-points, spin-polarised): 86 s on 16 vCPUs (AMD EPYC).", "r²SCAN single point with independent-particle optics (16 atoms, 192 k-points, 1 k-point for the optics, 42 empty bands, spin-polarised): 77 s on 16 vCPUs (AMD EPYC).", "Together these used 55 vCPU-minutes."]}}